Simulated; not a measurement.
{"formula": "Sr3Zn4", "space_group": "Immm", "property": "orbital make-up of the electronic states", "method": {"name": "r²SCAN, with Löwdin's projections of the states", "program": "our DFT code", "known_error": "In our tests on 61 crystals, our DFT code and VASP agreed within 0.05 eV on a centre and 1 point on a share nine times in ten, but another choice of orbitals often changes a share by 10 to 60% of itself, and typically moves a centre by 0.1 eV, or by 0.3 for an early metal's d and 0.7 for a metal's p."}, "notes": ["Our DFT code projects the states on free atoms' orbitals, made orthogonal by Löwdin's method, and our own script averages over energy, so counts and shares are approximate.", "A shell's centre is the mean energy of the middle 80% of its filled states, over all its element's atoms, and its marks are the means around their 10% and 90% points. Its count includes its share of the bonds, so a formally empty shell has one too.", "In our tests against measurement (in arXiv:1505.05245 and arXiv:2007.11150), r²SCAN put the d states of Zn and Cd 1.6 to 3.2 eV too high.", "Energies are from the Fermi level, and states are counted down to −17 eV. A shell may have gaps between its marks, so its centre is a mean and needn't be a level. Weight in a distant band can pull a mark far out, and the centre too.", "Densities of states are of both spins, and are converged to about 5%, except beside narrow peaks and in dips. Those at the Fermi level are averaged over about 0.1 eV, so beside a steep edge they take in its tail.", "The empty d shell of Sr is projected on for the shares, and not for the counts.", "The d shell of Sr is wide enough to take in part of the neighbours' states, so its weight at the Fermi level can be too high."], "caution": "Some of these results are doubtful; see the notes after them.", "values": {"filled_shells": {"Zn 3d": {"electrons_per_atom": 10.0, "centre_eV": -7.35, "lower_mark_eV": -7.7, "upper_mark_eV": -7.0}}, "states_at_the_fermi_level_per_eV_per_atom": 0.9, "mean_states_per_eV_per_atom_in_ranges_from_the_fermi_level": {"−1.5 to 0 eV": 0.51, "−0.3 to 0 eV": 0.71, "0 to 0.3 eV": 0.83, "0 to 1.5 eV": 0.78}, "shares_at_the_fermi_level_percent": {"Sr 4d": 55, "the rest": 44}, "states_at_the_fermi_level_per_eV_per_atom_of_its_element": {"Sr 4d": 1.16, "Zn 3d": 0.006}}, "structure": {"cell": {"a": 4.557, "b": 4.462, "c": 19.8}, "sites": [["Sr", "2a", 0, 0, 0], ["Sr", "4j", 0.5, 0, 0.1832], ["Zn", "4i", 0, 0, 0.4361], ["Zn", "4j", 0.5, 0, 0.3699]], "relaxed_in": "r²SCAN", "starting_structure": "a guess, made by putting other elements into another crystal's structure, and relaxing or resizing it with learned potentials"}, "ground_state": {"method": "r²SCAN", "program": "our DFT code", "energy_above_hull_meV_per_atom": 2, "magnetic_order": "none"}, "notes_on_the_results": {"notes": ["Within 1.5 eV of the Fermi level the density of states, per eV and atom and averaged over about 0.1 eV, is highest (0.91) at +0.75 eV. Within 1.5 eV of the Fermi level it is lowest (0.33) at −1.30 eV.", "The rest of the states lies in shells that aren't named, such as most elements' outer s, or in no orbital, as between the atoms. At the Fermi level it is so large that the named shells are a poor description. Most metals' empty p shells aren't projected on, so their neighbours' counts and shares take in part of that weight.", "The remaining notes are on the crystal's structure and ground state.", "Learned potentials relaxed some other structures of this formula and put them higher, and DFT didn't calculate them, so one may still be lower."]}, "run_times": {"this_property": ["Our DFT code, r²SCAN single point with density of states, 2 runs (7 atoms, 8×8×8 k-mesh, 15×15×15 k-mesh for the density of states): 33 to 37 s each on 16 vCPUs (AMD EPYC).", "Of these, the runs added for the analysis of the shells (methods run: r²SCAN) used 8.8 vCPU-minutes.", "Of these, the runs added for the analysis of the Fermi level (methods run: r²SCAN) used 9.9 vCPU-minutes.", "A calculation may also rest on runs that weren't added for it."]}}